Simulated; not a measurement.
{"formula": "C12H6MnN2O4", "space_group": "C2/c", "property": "effective masses", "method": {"name": "r²SCAN+rVV10 without spin–orbit coupling or phonons, as the bare bands' conductivity masses, averaged over each edge's carriers at 300 K", "program": "The DFT code and BoltzTraP2 26.3.1", "known_error": "We have no test on magnets or on bands as narrow as its electrons' and holes', whose masses depend strongly on the functional, and whose real carriers often hop as small polarons."}, "notes": ["A carrier's mass is the harmonic mean over directions.", "The distance to the next band is the least at one k-point, among the states within 0.1 eV of the edge.", "The moments are held in their order, which a real crystal may have lost at 300 K. Another order, even of nearly the same energy, can halve or double a heavy mass.", "Values are capped at 50 mₑ. A heavier mass is only rough, and the interpolation's noise can make it far too light.", "Coordinates of k are in the reciprocal axes of the conventional cell.", "The remaining notes are on the crystal's structure and ground state.", "Without a U, the gap in r²SCAN+rVV10 of a compound with moments on an open d shell can be several times too narrow.", "r²SCAN+rVV10 can choose the wrong magnetic order, or give one to a crystal that really has none."], "caution": "Some of these results are doubtful; see the notes after them.", "values": {"electron_mass_mₑ": 5.3, "electron_masses_by_direction_mₑ": {"at 8° from the normal to the bc plane": 2.6, "at 8° from c": 6.9, "along b": 26}, "electron_density_of_states_mass_mₑ": 5.0, "effective_density_of_conduction_states_at_300_K_per_cm3": 2.8e+20, "conduction_bottom_at": "zone-boundary point k = (0, 1, 0)", "distance_to_the_next_conduction_band_of_its_spin_eV": 0.17, "hole_mass_mₑ": 23, "hole_masses_by_direction_mₑ": {"at 5° from [10−1]": 16, "along b": 19, "at 18° from [101]": "over 50"}, "hole_density_of_states_mass_mₑ": 16, "effective_density_of_valence_states_at_300_K_per_cm3": 1.6e+21, "valence_top_at": "zone-boundary point k = (0, 0, 0.5)", "distance_to_the_next_valence_band_of_its_spin_eV": 0.0}, "structure": {"cell": {"a": 12.084, "b": 14.621, "c": 8.944, "beta": 132.87}, "sites": [["Mn", "4e", 0, 0.034, 0.25], ["C", "8f", 0.0604, 0.244, 0.249], ["C", "8f", 0.133, 0.3247, 0.2762], ["C", "8f", 0.1787, 0.0886, 0.7007], ["C", "8f", 0.2022, 0.1626, 0.209], ["C", "8f", 0.2274, 0.2587, 0.7782], ["C", "8f", 0.2405, 0.324, 0.2621], ["O", "8f", 0.1413, 0.0748, 0.7994], ["O", "8f", 0.1569, 0.0347, 0.5727], ["N", "8f", 0.0988, 0.163, 0.2233], ["H", "8f", 0.1104, 0.3882, 0.3131], ["H", "8f", 0.1462, 0.2621, 0.794], ["H", "8f", 0.2261, 0.0964, 0.1823]], "relaxed_in": "r²SCAN+rVV10", "starting_structure": "a measured one from the Crystallography Open Database"}, "ground_state": {"method": "r²SCAN+rVV10", "program": "dft", "energy_above_hull_meV_per_atom": 219, "magnetic_order": "antiferromagnetic"}, "notes_on_the_results": {"notes": ["Holes, whose edge lies at the zone-boundary point k = (0, 0, 0.5): 16.4 mₑ at 5° from [10−1], 18.9 along b and 62 at 18° from [101], with a harmonic mean of 23.1. Their density-of-states mass, with all bands and valleys, is 15.9 mₑ. At the edge's own wavevector, the next band of its spin lies 0.01 eV lower. Among the states within 0.1 eV of the edge, that vertical distance falls to zero.", "The gap of these bands, 1.26 eV, is well under HSE06's, 2.71, so their edges may be other states than the real ones, or have other shapes."]}, "run_times": {"this_property": ["r²SCAN+rVV10 single point with band energies, 6 runs (50 atoms, 75 k-points, spin-polarised): from 50 s (bands at 1 k-point) to 5.7 min (bands at 320 k-points) on 16 vCPUs (AMD EPYC), summing to 19 min.", "BoltzTraP2, band interpolation and Boltzmann transport (50 atoms, 8 bands, 410 irreducible k-points): 5 s on 4 vCPUs (Intel Xeon).", "Together these used 5.0 vCPU-hours."]}}